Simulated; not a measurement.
{"formula": "Ni2CoS4", "space_group": "Imma", "property": "optical response and colour of a metal", "method": {"name": "r²SCAN", "program": "dft", "known_error": "In our tests on 21 metals, its reflectance near 633 nm missed the measured one by 4 percentage points in the median, but by 19 to 28 in copper, TiN and AuAl₂, and in an earlier test by 38 in VN."}, "notes": ["The spectrum is that of independent particles, without local fields or spin–orbit coupling. The free electrons' damping isn't calculated, but taken as 0.1 eV. The transitions between bands are smeared by 0.1 eV, and their lifetimes, which would smooth peaks and dips, are left out.", "A reflectance is a flat surface's at normal incidence, and the colour is that of its mirror reflection in daylight. They and ε are means over polarisations. The film is free-standing and has that mean ε, and the sunlight is AM1.5G. The sphere is far smaller than the wavelength, and a value for a range is a mean over photon energy.", "The lowest plasmon is taken as the first energy at which ε₁ rises through zero with an ε₂ under 2, or under 5 if that zero is sharp. The strongest peak of energy loss can lie far higher. Over 8 eV ε₁ often grazes zero, so the plasmon can be many eV wide, and another zero could have counted. Its energy hasn't been tested against measurement."], "structure": {"cell": {"a": 6.578, "b": 6.633, "c": 9.339}, "sites": [["Ni", "4a", 0, 0, 0], ["Ni", "4e", 0, 0.25, 0.6257], ["Co", "4c", 0.25, 0.25, 0.25], ["S", "8h", 0, 0.0201, 0.2427], ["S", "8i", 0.235, 0.25, 0.0101]], "relaxed_in": "r²SCAN", "starting_structure": "a calculated one from the Materials Project"}, "values": {"unscreened_plasma_energy_of_free_electrons_eV": 3.0, "least_unscreened_plasma_energy_over_polarisations_eV": 2.94, "polarisation_of_plasmon_and_onset": "none, as they are those of the mean ε", "lowest_plasmon_eV": 22.19, "interband_onset_eV": null, "reflectance_percent": {"450 nm": 49, "550 nm": 52, "633 nm": 52, "650 nm": 51}, "permittivity_at_633_nm": {"ε1": 2.0, "ε2": 20}, "interband_ε2": {"0.5 eV": 41, "0.75 eV": 24, "1 eV": 27, "1.25 eV": 28, "1.5 eV": 23, "2 eV": 19, "3 eV": 12, "5 eV": 4.7}, "colour_CIELAB": {"L*": 77, "a*": -1, "b*": 3, "C*": 3}, "sunlight_absorbed_by_an_opaque_piece_percent": 47, "daylight_through_a_10_nm_film_percent": 26, "width_of_hyperbolic_range_eV": 0.0, "absorption_of_a_small_sphere_in_water_um2_per_um3": {"400 to 700 nm": 17, "700 to 1350 nm": 5.3}, "mean_interband_ε2_from_800_to_2500_nm": 27}, "ground_state": {"method": "r²SCAN", "program": "dft", "energy_above_hull_meV_per_atom": 0, "magnetic_order": "none"}, "notes_on_the_results": {"notes": ["The free electrons' plasma energy is 3.00 eV (3.1 along a, 3.0 along b and 2.9 along c). The mean ε₁ first rises through zero at 0.71 eV, but with an ε₂ of 28 that is too damped to count as a plasmon. The lowest zero that is sharp, or has little loss, is the plasmon at 22.19 eV. By axis, the lowest plasmons are: 5.64 eV (a zero at 0.37 eV is too damped) along a, none under 8 eV (a zero at 0.71 eV is too damped) along b and none under 8 eV (a zero at 0.71 eV is too damped) along c.", "Up to 8 eV, the mean ε₂ of the transitions between bands has local peaks of 42 at 0.5 eV and 28 at 1.2 eV. It is already over 1 at 0.3 eV, the lowest energy that is looked at, so no onset is given. A clear window, in which it stays under 1 just above the plasmon, is looked for only where the plasmon lies under 5 eV.", "At 633 nm, depending on the polarisation, it reflects 54% along a, 49% along b and 52% along c, a contrast of 4 points by the unrounded values.", "Between 0.5 and 5 eV, a small sphere of it in water absorbs with its most prominent peak at 4.08 eV, where its cross-section for each volume is 78 μm² per μm³ and ε is −2.0 + 4.3i for the polarisation that absorbs most. The sphere's plasmon needs ε₁ near −3.5 and a small ε₂.", "From 1.99 eV to 2.89 eV, ε₁ is negative for one polarisation and positive for another, and that is the widest of several such stretches. But to count as hyperbolic it has to be larger in size than ε₂ in both, and no such range is 0.05 eV wide. Within that stretch it comes nearest at 2.09 eV, where ε is −2.3 + 19i along a, 2.4 + 19i along b and 1.3 + 19i along c."]}, "run_times": {"this_property": ["r²SCAN single point with independent-particle optics (14 atoms, 300 k-points, 150-point k-mesh for the optics, 171 bands, k·p interpolation between the k-points): 3.9 min on 4 vCPUs (Intel Xeon)."]}}